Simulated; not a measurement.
{"formula": "Pd5GeAs", "space_group": "P4/mmm", "property": "Bader charges", "method": {"name": "r²SCAN, with Bader's analysis of the density", "program": "our DFT code", "known_error": "In our tests on over 100 crystals, our DFT code's and VASP's mean charges of an element differed by 0.01 e in the median, and by about 0.3 e at most, in perchlorates, where our DFT code's match a calculation with all the electrons."}, "notes": ["Sites are numbered by element in the order of the structure's list, and are given only where an element's atoms differ by 0.05 e or more.", "A Bader charge is not an oxidation state: in a salt it's usually smaller, and in an alloy it also counts how the atoms share the space.", "Our own script averages the atoms' charges, and gives any maximum of the density on a bond between two like atoms of a non-metal or metalloid to those atoms.", "Electrons between the atoms, as in an electride, count as an atom's unless the density has a maximum there."], "structure": {"cell": {"a": 3.951, "c": 6.968}, "sites": [["Pd", "1a", 0, 0, 0], ["Pd", "4i", 0, 0.5, 0.2791], ["Ge", "1c", 0.5, 0.5, 0], ["As", "1b", 0, 0, 0.5]], "relaxed_in": "r²SCAN", "starting_structure": "a calculated one from the Alexandria database"}, "values": {"mean_charges_e": {"Pd": -0.12, "Ge": 0.43, "As": 0.16}, "charges_of_unlike_sites_e": {"Pd1": -0.19, "Pd2": -0.1}, "mean_basin_volumes_Å3": {"Pd": 16.0, "Ge": 14.1, "As": 14.4}}, "ground_state": {"method": "r²SCAN", "program": "our DFT code", "energy_above_hull_meV_per_atom": 57, "magnetic_order": "none"}, "run_times": {"this_property": ["Our DFT code, r²SCAN single point with Bader charges (7 atoms, 810 k-points): 18 s on 4 vCPUs (AMD EPYC)."]}}